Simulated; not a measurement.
{"formula": "Ba2PaO3N", "space_group": "Immm", "property": "Bader charges", "method": {"name": "r²SCAN, with Bader's analysis of the density", "program": "our DFT code", "known_error": "In our tests on over 100 crystals, our DFT code's and VASP's mean charges of an element differed by 0.01 e in the median, and by about 0.3 e at most, in perchlorates, where our DFT code's match a calculation with all the electrons."}, "notes": ["A Bader charge is not an oxidation state: in a salt it's usually smaller, and in an alloy it also counts how the atoms share the space.", "Our own script averages the atoms' charges, and gives any maximum of the density on a bond between two like atoms of a non-metal or metalloid to those atoms.", "The values leave out spin–orbit coupling.", "The remaining notes are on the crystal's structure and ground state.", "Few compounds of Pa have been made, so a missing competing phase is likelier than usual.", "Where empty 5f levels set the gap, that in r²SCAN can be far narrower than a hybrid functional's, and we haven't tested it against measurement.", "With spin–orbit coupling a gap in r²SCAN is usually too narrow, so it needn't be nearer the real one than the gap without."], "values": {"mean_charges_e": {"Ba": 1.53, "Pa": 2.73, "O": -1.38, "N": -1.64}, "mean_basin_volumes_Å3": {"Ba": 25.9, "Pa": 15.5, "O": 16.8, "N": 15.4}}, "structure": {"cell": {"a": 4.38, "b": 4.467, "c": 13.599}, "sites": [["Ba", "4i", 0, 0, 0.3526], ["Pa", "2a", 0, 0, 0], ["O", "2d", 0.5, 0, 0.5], ["O", "4i", 0, 0, 0.1635], ["N", "2b", 0, 0.5, 0.5]], "relaxed_in": "r²SCAN", "starting_structure": "a calculated one from the Alexandria database"}, "ground_state": {"method": "r²SCAN", "program": "our DFT code", "energy_above_hull_meV_per_atom": 0, "magnetic_order": "none"}, "run_times": {"this_property": ["Our DFT code, r²SCAN single point with Bader charges (7 atoms, 288 k-points): 34 s on 4 vCPUs (Intel Xeon)."]}}